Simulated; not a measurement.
{"formula": "KNOF2", "space_group": "Pnma", "property": "vacancy", "of": {"defect": "O vacancy", "charge": 0}, "method": {"name": "r²SCAN supercell, relaxed in a fixed cell", "program": "dft", "known_error": "In 25 pure metals the vacancy's energy was 0.3 eV from the measured one on average and up to 1.1 eV off, and O's in twelve oxides 0.8 eV and up to 1.9; no alloy or metallic compound was checked, and of magnetic compounds only two oxides, whose O vacancies were 0.3 and 0.9 eV too high."}, "notes": ["It is in a supercell of 80 atoms that repeats every 11.8 Å.", "In the compound the chemical potential of O is at most its element's, and wherever it is lower, the vacancy costs less by as much.", "Only the neutral defect was calculated, though in a crystal with a gap a charged one may cost less.", "The remaining notes are on the crystal's structure and ground state.", "The gap in r²SCAN is typically 20 to 30% too narrow, by our tests."], "caution": "The crystal's structure or ground state is in some doubt; see the notes after the results.", "values": {"formation_energy_with_its_atom_put_in_its_element_eV": 4.07, "the_same_with_no_atom_moved_eV": 5.68, "element_as": "O₂ molecules", "change_of_net_moment_muB": 0.0}, "structure": {"cell": {"a": 6.838, "b": 6.279, "c": 7.309}, "sites": [["K", "4c", 0.1152, 0.25, 0.1172], ["N", "4c", 0.0191, 0.25, 0.7117], ["O", "4c", 0.0485, 0.25, 0.5628], ["F", "8d", 0.1739, 0.0186, 0.8156]], "relaxed_in": "r²SCAN", "starting_structure": "a calculated one from the Materials Project"}, "ground_state": {"method": "r²SCAN", "program": "dft", "energy_above_hull_meV_per_atom": 0, "magnetic_order": "none"}, "notes_on_the_results": {"notes": ["Relaxing moves the nearest atom, N, by 1.10 Å outwards. That counts only the distance from the site, and the whole move is up to 2.09 Å. The distances that shorten by 0.4 Å or more, to under 3.6 Å, are 2 F–N from 1.95 to 1.43 Å, 1 K–N from 4.73 to 3.06 Å, 2 K–N from 4.07 to 3.40 Å, 1 N–N from 3.46 to 1.92 Å, 1 N–O from 3.98 to 2.50 Å, 1 F–F from 2.91 to 2.18 Å and 13 more, which may include new bonds. Further out, 1 N, 1 O and 1 F move by 0.6 to 0.7 Å.", "The crystal's gap in r²SCAN is 3.77 eV, and the vacancy leaves 6.0 electrons in it, about 0.9 eV above the valence band, and 2.0 electrons in it, about 1.5 eV above the valence band. Its empty levels lie down to about 0.2 eV under the conduction band.", "A learned potential (PET-OMat) gave DFT its first guess. It also pushed the atoms around this vacancy to look for other minima, and the lowest that it reached in that way led DFT to the form that counts. Such a search can miss a still lower one. Also relaxed: the same site from its first guess, 0.07 eV higher (its largest move is N's 1.47 Å, its shortest new contact is F–N at 1.44 Å and its highest filled level lies about 1.9 eV above the valence band); the same site from the undistorted crystal, 0.55 eV higher (its largest move is N's 0.41 Å, its shortest new contact is F–N at 1.51 Å and its highest filled level lies about 3.3 eV above the valence band).", "The remaining notes are on the crystal's structure and ground state.", "The crystal's relaxation moved far from the starting structure."]}, "run_times": {"this_property": ["The learned potential PET-OMat, relaxations of a supercell with a vacancy (79 atoms, 1 defect position): 3.2 min on 16 vCPUs (AMD EPYC).", "r²SCAN relaxation in a fixed cell, 4 runs (4 k-points): from 24 s (80 atoms, 8 steps) to 60 s (79 atoms, 16 steps) on 16 vCPUs, summing to 2.7 min.", "r²SCAN single point, 8 runs (79 atoms): from 12 s (4 k-points, spin-polarised) to 52 s (16 k-points) on 16 vCPUs, summing to 3.7 min.", "r²SCAN single point, 3 runs: from 12 s (20 atoms, 16 k-points) to 50 s (79 atoms, 4 k-points) on 4 vCPUs (Intel Xeon), summing to 1.8 min.", "r²SCAN single point (79 atoms, 4 k-points, spin-polarised): 2.0 min on 4 vCPUs (Intel Xeon).", "Together these used 2.8 vCPU-hours.", "Its runs, timed or not, include those on the perfect crystal, but not any shared ones behind its element's energy."]}}